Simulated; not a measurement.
{"formula": "La4IrGe", "space_group": "C2/c", "property": "Mössbauer parameters", "of": {"nucleus": "193Ir"}, "method": {"name": "r²SCAN", "program": "our DFT code", "known_error": "In our tests its isomer shifts missed 7 measured ones by 0.12 mm/s on average, of a range of 2.5, but none was in an alloy."}, "notes": ["The parameters are for atoms at rest. They are calculated with harder PAW data than usual. Velocities are for the γ ray of 73 keV. The splitting has the sign of eQVzz, for the ground level's tabulated quadrupole moment Q of +751 mb (Stone, IAEA, INDC(NDS)-0833, 2021).", "The hyperfine field rests on the calculated magnetic order, leaves out its orbital and dipolar parts, which can be as large, and isn't given as a value. It has hardly been tested at this nucleus, and may be several times off.", "The isomer shift is against Ir metal, from the density at the nucleus by a straight line that is fitted to the measured shifts of 7 sites. So few sites make the known error itself unsure, and five of them are complex ions, which we calculated in salts of our own choice. We have compared this nucleus's splitting with measurement in only one oxide, where they agreed.", "Spin–orbit coupling is left out, which can move the gradients at and beside Ir. In our tests it moved some heavy elements' by next to nothing, and Bi's in Bi₂Se₃ by over half.", "In our repeats, our DFT code's and VASP's largest splittings of this nucleus differed by over a quarter in 8 of 34 crystals."], "caution": "Some of these results are doubtful; see the notes after them.", "structure": {"cell": {"a": 9.055, "b": 14.329, "c": 6.382, "beta": 119.73}, "sites": [["La", "8f", 0.1209, 0.1871, 0.0802], ["La", "8f", 0.2157, 0.4359, 0.3107], ["Ir", "4e", 0, 0.0057, 0.25], ["Ge", "4e", 0, 0.6229, 0.25]], "relaxed_in": "r²SCAN", "starting_structure": "a calculated one from the Alexandria database"}, "values": {"sites": {"Ir": {"isomer_shift_mm_per_s": 2.27, "contact_hyperfine_field_T": null}}}, "ground_state": {"method": "r²SCAN", "program": "our DFT code", "energy_above_hull_meV_per_atom": 95, "magnetic_order": "ferromagnetic", "kind_of_order_is_decided_in_this_method": false}, "notes_on_the_results": {"notes": ["The run for the nuclei lost most of the crystal's weak moments, so its values aren't those of the magnetic state.", "At Ir the calculation gives a contact hyperfine field of zero.", "The remaining notes are on the crystal's structure and ground state.", "The magnetic order is undecided, since a rougher run with opposed spins, which are slight within the atomic spheres, ended near or below parallel spins and wasn't followed up. DFT often gives a metal weak moments that the real one lacks, so this one's may not be real."]}, "run_times": {"this_property": ["Our DFT code, r²SCAN single point with electric field gradients, 2 runs (12 atoms, spin-polarised, 800 eV cutoff): 2.5 min (288 k-points) and 5.1 min (540 k-points) on 16 vCPUs (AMD EPYC).", "Our DFT code, r²SCAN single point, 2 runs (12 atoms, 288 k-points, spin-polarised): 3.0 to 5.2 min each on 16 vCPUs (Intel Xeon).", "Together these used 4.2 vCPU-hours."]}}